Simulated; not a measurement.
{"formula": "CsCu5S3", "space_group": "Pmma", "property": "elastic stiffness", "method": {"name": "r²SCAN, from the stresses under strains of about 1% with the atoms relaxed, at 0 K", "program": "dft", "known_error": "In our tests of r²SCAN on semiconductors and insulators without moments, the bulk modulus was typically 6% from the measured one (167 crystals), and the shear modulus 4%, mostly too high (57)."}, "notes": ["The constants are the independent ones, in Voigt's notation, with x along a and y in the plane of a and b.", "The first three moduli are a polycrystal's, as Hill's means of Reuss's and Voigt's bounds, and they give the sound speeds and the Debye temperature. The hydrostatic bulk modulus is a single crystal's, in the limit of zero pressure. The minimum conductivity is Cahill's estimate of what vibrations alone would carry in the same solid fully disordered, at high temperature, and isn't the crystal's.", "An elastically stable crystal can still have unstable vibrations.", "The remaining notes are on the crystal's structure and ground state.", "r²SCAN puts Cu's and Ag's filled d levels too high, so such a compound's gap is typically 0.6 to 1.1 eV too narrow, and can close."], "structure": {"cell": {"a": 9.584, "b": 3.884, "c": 9.055}, "sites": [["Cs", "2e", 0.25, 0, 0.0566], ["Cu", "2f", 0.25, 0.5, 0.7124], ["Cu", "4i", 0.0807, 0, 0.6344], ["Cu", "4j", 0.1126, 0.5, 0.4241], ["S", "2e", 0.25, 0, 0.4535], ["S", "4j", 0.0294, 0.5, 0.7752]], "relaxed_in": "r²SCAN", "starting_structure": "a measured one from the Crystallography Open Database"}, "values": {"bulk_modulus_GPa": 41.2, "shear_modulus_GPa": 16.5, "young_modulus_GPa": 43.7, "poisson_ratio": 0.32, "elastically_stable": true, "elastic_constants_GPa": {"C11": 83.0, "C12": 27.9, "C13": 27.6, "C22": 98.8, "C23": 25.2, "C33": 47.0, "C44": 10.6, "C55": 9.5, "C66": 21.9}, "density_g_per_cm3": 5.39, "hydrostatic_bulk_modulus_GPa": 39.0, "bulk_modulus_bounds_GPa": [39.0, 43.4], "shear_modulus_bounds_GPa": [14.7, 18.3], "universal_anisotropy_index": 1.3, "bulk_over_shear_modulus": 2.5, "young_moduli_along_x_y_z_GPa": [64.8, 82.7, 35.0], "linear_compressibilities_along_x_y_z_per_TPa": [5.27, 4.63, 15.7], "longitudinal_sound_speed_km_per_s": 3.42, "transverse_sound_speed_km_per_s": 1.75, "mean_sound_speed_km_per_s": 1.96, "debye_temperature_K": 220, "minimum_lattice_thermal_conductivity_W_per_m_K": 0.55}, "ground_state": {"method": "r²SCAN", "program": "dft", "energy_above_hull_meV_per_atom": 11, "magnetic_order": "none"}, "notes_on_the_results": {"notes": ["The remaining notes are on the crystal's structure and ground state.", "An estimate puts this formula's other structure higher. It rests on a stored DFT result in the DFT code's r²SCAN+rVV10, shifted by a fit to the scale of the DFT code's r²SCAN. Only the shift depends on a structure that a learned potential relaxed."]}, "run_times": {"this_property": ["r²SCAN relaxation in a fixed cell for the elastic constants, 6 runs (18 atoms, 192 k-points): from 74 s (4 steps) to 3.9 min (6 steps) on 4 vCPUs, summing to 15 min.", "r²SCAN relaxation in a fixed cell for the elastic constants (18 atoms, 192 k-points, 4 steps): 28 s on 16 vCPUs (AMD EPYC).", "r²SCAN single point for the elastic constants (18 atoms, 192 k-points): 12 s on 16 vCPUs (AMD EPYC).", "Together these used 69 vCPU-minutes."]}}